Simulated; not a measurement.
{"formula": "Y5ScIr6", "space_group": "Cmmm", "property": "Bader charges", "method": {"name": "r²SCAN, with Bader's analysis of the density", "program": "our DFT code", "known_error": "In our tests on over 100 crystals, our DFT code's and VASP's mean charges of an element differed by 0.01 e in the median, and by about 0.3 e at most, in perchlorates, where our DFT code's match a calculation with all the electrons."}, "notes": ["A Bader charge is not an oxidation state: in a salt it's usually smaller, and in an alloy it also counts how the atoms share the space.", "Our own script averages the atoms' charges, and gives any maximum of the density on a bond between two like atoms of a non-metal or metalloid to those atoms.", "Electrons between the atoms, as in an electride, count as an atom's unless the density has a maximum there.", "The values leave out spin–orbit coupling."], "values": {"mean_charges_e": {"Y": 1.69, "Sc": 1.65, "Ir": -1.68}, "mean_basin_volumes_Å3": {"Y": 13.4, "Sc": 10.2, "Ir": 25.8}}, "structure": {"cell": {"a": 4.714, "b": 14.157, "c": 6.962}, "sites": [["Y", "2a", 0, 0, 0], ["Y", "4i", 0, 0.3336, 0], ["Y", "4j", 0, 0.3345, 0.5], ["Sc", "2d", 0, 0, 0.5], ["Ir", "4l", 0, 0.5, 0.2603], ["Ir", "8n", 0, 0.1631, 0.2553]], "relaxed_in": "r²SCAN", "starting_structure": "a calculated one from the Alexandria database"}, "ground_state": {"method": "r²SCAN", "program": "our DFT code", "energy_above_hull_meV_per_atom": 24, "magnetic_order": "none"}, "notes_on_the_results": {"notes": ["The remaining notes are on the crystal's structure and ground state.", "The crystal's relaxation began in space group P2/m with 12 atoms in the primitive cell, and ended within 0.03 Å of the higher symmetry of space group Cmmm."]}, "run_times": {"this_property": ["Our DFT code, r²SCAN single point with Bader charges (12 atoms, 384 k-points): 12 s on 16 vCPUs (AMD EPYC)."]}}